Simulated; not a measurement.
{"formula": "MgTi2O5", "space_group": "Cmc2_1", "property": "Seebeck coefficient against doping and temperature", "of": {"carriers": "holes"}, "method": {"name": "Boltzmann equation at a constant relaxation time, on HSE06's bands with spin–orbit coupling, as our own script fitted them to its levels and r²SCAN's", "program": "The DFT code and BoltzTraP2 26.3.1", "known_error": "In our only tests with gaps over 1 eV in r²SCAN, on three oxides and TiCoSb, whose gaps reach 2.2 eV, it fell short of all 14 measured coefficients, typically by a third. Our checks add no k-points between the lines that a note describes, so a value can occasionally be off by several times what they show, above all where many bands cross near an edge, as in a supercell."}, "notes": ["Each mass is that of one parabolic band with as many holes and the same conductivity or Seebeck coefficient.", "The values without an axis are for grains of all orientations side by side.", "While one sign of carrier conducts, the coefficient depends on how the relaxation time changes with energy, and not on its length. The second set of values has scattering in proportion to the density of states, which in doped crystals missed measurements by more, nearly always falling short, and sometimes had the wrong sign.", "Doping only moves the Fermi level in the static crystal's bands, which is crude at 10²¹ per cm³. Phonon drag and polarons are left out, and whether the crystal can be so doped or so heated isn't calculated.", "The remaining notes are on the crystal's structure and ground state.", "In a wide-gap oxide of Ti, V, Nb, Ta, Mo or W, the gap in r²SCAN is typically 0 to 15% below the measured edge of absorption, by our tests."], "caution": "Some of these results are doubtful; see the notes after them.", "structure": {"cell": {"a": 3.742, "b": 9.848, "c": 9.85}, "sites": [["Mg", "4a", 0, 0.1438, 0], ["Ti", "4a", 0, 0.1348, 0.3787], ["Ti", "4a", 0, 0.1852, 0.6824], ["O", "4a", 0, 0.043, 0.8141], ["O", "4a", 0, 0.0482, 0.5527], ["O", "4a", 0, 0.2539, 0.1974], ["O", "4a", 0, 0.2935, 0.5129], ["O", "4a", 0, 0.3186, 0.8549]], "relaxed_in": "r²SCAN", "starting_structure": "a calculated one from the Materials Project"}, "values": {"net_doping_per_cm3": [1e+18, 1e+19, 1e+20, 1e+21], "seebeck_coefficient_microvolt_per_K": {"300 K": [690, 491, 296, 122], "600 K": [784, 586, 389, 201], "900 K": [839, 640, 442, 249]}, "seebeck_coefficient_with_scattering_by_density_of_states_microvolt_per_K": {"300 K": [634, 436, 242, 75], "600 K": [723, 524, 327, 140], "900 K": [777, 579, 381, 188]}, "seebeck_coefficient_by_axis_microvolt_per_K": {"a": {"300 K": [692, 494, 299, 124], "600 K": [798, 600, 403, 218], "900 K": [867, 669, 471, 280]}, "b": {"300 K": [686, 487, 292, 122], "600 K": [788, 589, 392, 206], "900 K": [844, 646, 448, 255]}, "c": {"300 K": [691, 493, 297, 122], "600 K": [780, 581, 384, 194], "900 K": [828, 630, 431, 237]}}, "conductivity_over_relaxation_time_1e18_per_ohm_m_s": {"300 K": [0.012, 0.11, 1.1, 10], "600 K": [0.0091, 0.091, 0.9, 8.4], "900 K": [0.0073, 0.073, 0.72, 6.8]}, "conductivity_over_relaxation_time_by_axis_1e18_per_ohm_m_s": {"a": {"300 K": [0.0042, 0.042, 0.42, 3.8], "600 K": [0.0035, 0.035, 0.35, 3.3], "900 K": [0.0031, 0.031, 0.31, 3.0]}, "b": {"300 K": [0.01, 0.1, 1.0, 8.9], "600 K": [0.0082, 0.082, 0.82, 7.6], "900 K": [0.0067, 0.067, 0.67, 6.4]}, "c": {"300 K": [0.02, 0.2, 2.0, 17], "600 K": [0.016, 0.16, 1.5, 14], "900 K": [0.012, 0.12, 1.2, 11]}}, "fermi_level_below_the_valence_band_top_eV": {"300 K": [-0.14, -0.08, -0.02, 0.06], "600 K": [-0.35, -0.23, -0.11, 0.03], "900 K": [-0.58, -0.4, -0.22, -0.03]}, "conductivity_mass_in_electron_masses": {"300 K": [2.4, 2.5, 2.5, 2.8], "600 K": [3.1, 3.1, 3.1, 3.4], "900 K": [3.9, 3.9, 3.9, 4.1]}, "seebeck_mass_in_electron_masses": {"300 K": [4.6, 4.6, 4.6, 4.6], "600 K": [4.8, 4.8, 4.8, 4.8], "900 K": [4.8, 4.8, 4.8, 4.8]}, "highest_power_factor_over_relaxation_time_1e10_W_per_m_K2_s": {"300 K": 15, "600 K": 34, "900 K": 42}, "doping_at_that_power_factor_per_cm3": {"300 K": 7e+20, "600 K": 1e+21, "900 K": 1e+21}, "seebeck_coefficient_at_that_power_factor_microvolt_per_K": {"300 K": 150, "600 K": 201, "900 K": 249}, "gap_of_these_bands_eV": 4.49}, "ground_state": {"method": "r²SCAN", "program": "dft", "energy_above_hull_meV_per_atom": 23, "magnetic_order": "none"}, "notes_on_the_results": {"notes": ["The bands are r²SCAN's, corrected by a fit to HSE06's own levels at 41 k-points. Near the edges the fit misses a point that is left out of it by about 3 meV, on average.", "The bands have a gap of 4.49 eV, against a gap of 3.26 eV in r²SCAN with spin–orbit coupling.", "Within 0.3 eV of their top, the valence bands have maxima at a point near k = (0.22, 0, 0) (2 valleys), at Γ (one valley, 0.14 eV lower), at the zone-boundary point k = (0.5, 0.5, 0) (2 valleys, 0.17 eV lower), at the zone-boundary point k = (0, 0, 0.5) (one valley, in one spin–orbit branch, 0.19 eV lower) and further off at other points. Here k is in the reciprocal axes of the conventional cell. Valleys with a barrier of under 15 meV between them count as one. Where the coupling parts the spins, a valley that is named for a point may lie beside it. Where two bands cross, the interpolation can make the crossing look like a valley.", "The sums count the calculated bands' states within 1.2 eV of the band edges, with BoltzTraP2's limit on the Fermi function's argument (fd._FD_XMAX) set to 60. For the second set, our script finds the mean squared velocity at each energy in bins of 0.005 meV, on up to eight randomly shifted k-meshes.", "BoltzTraP2 interpolated the bands from 497 k-points that symmetry leaves distinct, and misses further points near the edges by about 1 meV. The crystal's lattice planes lie up to 9.9 Å apart, so each k-point near a band edge was put on a line of 12 across the zone, at right angles to those planes. As a check, the sums were repeated with lines of half as many, and with a Fourier series that is smoother from one line to the next, each time with other random shifts. That changes the given tables of Seebeck coefficients and conductivities by 2% or less, with a coefficient's size taken as at least 86 μV/K and at most 500.", "The highest power factor is sought among the dopings of 10¹⁷ to 10²¹ per cm³ that give the coefficient the carriers' own sign, and leave the Fermi level within 0.5 eV of the gap. At 600 and 900 K it is still rising at one of those limits.", "The remaining notes are on the crystal's structure and ground state.", "The crystal lies 23 meV per atom above another structure of this formula, one from the Materials Project in space group Cmcm."]}, "run_times": {"this_property": ["r²SCAN+SOC single point with band energies, 4 runs (16 atoms, 48 k-points): from 12 s (bands at 11 k-points) to 32 s (bands at 79 k-points) on 16 vCPUs (AMD EPYC), summing to 99 s.", "Gaussian-process model of a hybrid's correction to the bands, 3 runs: 2 s each on 4 vCPUs (AMD EPYC), summing to 6 s.", "HSE06+SOC single point with band energies, 2 runs (16 atoms, 24 k-points, light settings): 2.3 min (bands at 12 k-points) and 2.6 min (bands at 18 k-points) on 16 vCPUs (AMD EPYC).", "r²SCAN+SOC single point with band energies, 4 runs (16 atoms, 48 k-points): from 58 s (bands at 81 k-points) to 3.6 min (bands at 82 k-points) on 16 vCPUs (Intel Xeon), summing to 7.1 min.", "BoltzTraP2, band interpolation and Boltzmann transport, 3 runs (16 atoms, 34 bands): from 62 s (256 irreducible k-points) to 75 s (497 irreducible k-points) on 4 vCPUs (AMD EPYC), summing to 3.5 min.", "BoltzTraP2, band interpolation and search for valleys (16 atoms, 34 bands, 178 irreducible k-points): 4 s on 4 vCPUs (AMD EPYC).", "Together these used 3.9 vCPU-hours."]}}